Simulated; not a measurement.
{"material": "amorphous SiO₂/largely crystalline HfO₂ with an oxide layer of 75% Li and 25% Sr", "family": "dipole layers between amorphous silica and largely crystalline hafnia", "design": {"dopant": "Sr", "codopant": "Li", "share": 75}, "added_cations_1e14_per_cm2": {"Li": 5.44, "Sr": 1.81}, "method": "Learned potentials made this structure. NEP89 quenched the two films, and PET-MAD relaxed them, and then, with every mass set to 25 u, melted the middle of the stack at 5000 K, held it at 3200 K for 4.5 ps, cooled it to 1400 K in 9 ps and then to 100 K, and relaxed it. r²SCAN at 500 eV (PAW, Γ point, dipole correction) then relaxed it for up to 12 steps, towards 0.12 eV/Å. Atoms tagged 0 stayed where the potentials put them, and those tagged 2 moved as one body. The undoped stacks' and crystalline oxides' values were calculated beforehand in the DFT code, with the same PAW files. A threshold shift is the vacuum step of a blank, which is the same stack with a layer of HfO₂, less this stack's.", "check_against_measurements": "This method missed its check: for six elements, differences between mean shifts were 0.32 V off, where 0.25 was allowed and predicting no change gives 0.44. That supports a large change's direction, and not its size. The other quantities are unchecked. No measured shift was compared for Li. Measured with Sr alone, in other stacks: the most negative of five caps of unknown dose (Kirsch et al., Applied Physics Letters, 2008), whose shifts were 0.25 to 0.6 V in size (Sivasubramani et al., VLSI Symposium 2007).", "limits": "There is no silicon channel, gate metal or fixed charge, and the layer was put at the interface by hand. The potentials have no explicit long-range electrostatics. PET-MAD's energies favour large dipoles more than r²SCAN's do, so it probably exaggerates differences between layers. The slab's free faces can set its gap. The melt's height is fixed by an assumed volume for each oxide, which the added thickness mostly repeats.", "note": "This is one small glass. Its step scatters from glass to glass by 0.6 to 1.2 V, depending on the layer, so only the mean of many is a prediction. A state's shares are as the DFT code divides it among the atoms, and another division would give other shares.", "zero_of_the_shifts": "The blank only adds HfO₂ to HfO₂, which should shift nothing, yet its vacuum step lies 0.26 ± 0.05 V from that of the stack with no layer, for an unknown cause. So the zero of these shifts is unsure by about that much, and those from the blank were mostly more negative than the measured ones.", "threshold_shift_of_all_cells_V": {"mean": -1.035, "standard_error": 0.076, "cells": 128, "mean_from_the_stack_with_no_layer": -0.77}, "r2SCAN": {"vacuum_step_hafnia_less_silica_eV": -0.575, "slab_gap_eV": 4.214, "highest_filled_state_shares": {"O": 0.92, "Si": 0.0, "Hf": 0.04, "Li": 0.03, "Sr": 0.0}, "lowest_empty_state_shares": {"O": 0.4, "Si": 0.0, "Hf": 0.6, "Li": 0.0, "Sr": 0.0}, "threshold_shift_V": -0.159, "largest_force_left_eV_per_angstrom": 0.342, "dopants": {"Li": {"effective_coordination_number": 2.69, "oxygen_bond_angstrom": 1.926, "share_of_its_oxygens_on_Si": 0.79, "share_of_its_oxygens_on_Hf": 0.29}, "Sr": {"effective_coordination_number": 5.88, "oxygen_bond_angstrom": 2.601, "share_of_its_oxygens_on_Si": 0.5, "share_of_its_oxygens_on_Hf": 0.58}}, "Si_O_Si_bridges": 44, "oxygens_on_one_Si": 8, "O_O_bonds": 0}, "structure_from_the_learned_potentials": {"cell_angstrom": [10.5, 10.5, 28.0], "elements": "O O Si O O O O O O O Si O O O Si Si O O Si Si O O Si Si O O Si O Si Si O Si Si Si Si Si O Si Si O Si O Si O O O O O Si O O O O O O Si O O O O O O O Si O O Si O O O O O O Hf Hf Hf O O O Hf O O O O O Hf O O O Hf Hf Hf O O O Hf O O O O O Hf O O O O O O O Hf O O O O Hf O Hf O O Hf Hf O O O Hf O O O O O Hf O Hf Hf Hf Hf O Hf O O O Hf O Hf O Li Sr Sr Li Li O O Li O Li O Li", "tags": "1010001011010010111101101000001110001111111110101111000010000010000101112211222121112211111212222121121221212212111112122111222222211112111222211111111111111", "positions_angstrom": [[8.334, 8.784, 10.209], [10.096, 2.97, 6.258], [1.301, 9.826, 11.538], [10.276, 7.886, 8.381], [8.275, 9.634, 7.738], [0.673, 5.413, 7.5], [0.349, 4.468, 10.894], [6.567, 9.819, 5.593], [1.597, 6.251, 9.861], [1.058, 0.853, 12.112], [7.968, 6.648, 6.607], [6.609, 5.182, 13.152], [10.433, 0.871, 7.803], [6.603, 4.826, 8.599], [6.154, 6.598, 12.442], [10.237, 1.318, 6.248], [4.581, 2.309, 16.86], [7.802, 1.012, 15.45], [8.263, 2.232, 14.496], [1.865, 5.002, 10.896], [8.426, 7.992, 5.751], [3.841, 0.925, 10.685], [6.032, 3.647, 12.796], [3.906, 7.888, 8.157], [5.962, 6.154, 10.85], [9.047, 0.356, 5.624], [1.273, 0.52, 8.634], [5.052, 3.951, 6.778], [8.095, 9.594, 6.125], [8.754, 8.41, 8.69], [8.564, 3.671, 15.179], [4.126, 9.785, 10.766], [3.23, 2.282, 9.948], [2.573, 0.771, 6.094], [4.541, 2.48, 7.228], [5.128, 10.182, 6.258], [2.918, 9.418, 11.837], [0.074, 2.064, 12.528], [7.266, 9.122, 11.461], [7.427, 7.68, 12.294], [6.693, 4.83, 10.232], [5.687, 9.479, 11.143], [1.346, 4.752, 13.713], [2.914, 3.773, 10.556], [2.231, 5.435, 12.428], [2.347, 10.496, 7.529], [9.537, 1.619, 13.666], [4.578, 6.407, 8.008], [9.553, 3.798, 10.283], [9.542, 2.416, 11.208], [8.302, 4.787, 10.572], [6.123, 3.564, 11.109], [7.896, 7.128, 8.176], [5.435, 1.147, 6.94], [3.135, 2.264, 6.432], [9.962, 4.317, 7.22], [7.786, 10.241, 12.421], [4.354, 2.448, 8.835], [2.32, 7.533, 7.918], [6.473, 6.124, 6.25], [8.878, 5.3, 6.497], [1.109, 0.936, 5.413], [3.926, 8.763, 9.527], [0.96, 6.769, 8.394], [9.624, 3.639, 8.667], [4.681, 8.892, 7.143], [5.628, 5.337, 7.401], [1.79, 1.901, 9.302], [3.78, 10.468, 5.334], [0.39, 8.757, 12.27], [0.969, 3.25, 13.136], [1.095, 9.978, 9.885], [5.747, 5.716, 20.655], [7.002, 2.214, 22.236], [8.736, 3.966, 17.18], [5.702, 2.098, 18.555], [8.47, 5.718, 20.842], [5.748, 2.214, 20.654], [5.71, 0.465, 22.611], [3.31, 7.648, 16.894], [5.708, 7.47, 22.611], [1.838, 0.476, 18.651], [0.127, 5.735, 13.975], [9.9, 5.766, 16.973], [0.455, 3.966, 22.603], [9.586, 7.466, 21.13], [2.064, 2.112, 16.707], [9.832, 7.462, 19.007], [7.288, 5.37, 17.404], [3.313, 0.443, 16.787], [8.467, 0.538, 17.413], [7.004, 9.212, 22.236], [7.018, 0.428, 18.822], [3.222, 2.217, 20.851], [5.75, 9.211, 20.653], [9.585, 3.966, 21.128], [0.456, 0.465, 22.604], [4.488, 7.509, 18.972], [8.472, 9.215, 20.843], [4.85, 3.961, 19.005], [7.426, 2.57, 17.724], [4.334, 7.469, 21.141], [9.821, 9.23, 17.024], [8.152, 7.464, 22.66], [2.897, 3.966, 22.663], [1.797, 7.304, 18.242], [5.709, 3.968, 22.612], [2.381, 4.526, 14.968], [8.149, 3.966, 22.655], [1.747, 9.215, 22.236], [9.85, 3.974, 18.987], [0.455, 7.466, 22.604], [2.017, 9.323, 16.8], [9.87, 2.127, 17.041], [5.658, 5.831, 18.508], [3.674, 0.212, 14.892], [0.796, 2.161, 18.416], [0.498, 5.71, 20.647], [6.979, 7.468, 18.672], [1.748, 5.714, 22.235], [7.004, 5.716, 22.236], [4.682, 9.143, 16.867], [4.505, 0.43, 18.872], [4.639, 3.294, 13.399], [9.585, 0.467, 21.131], [3.22, 9.218, 20.851], [2.896, 0.467, 22.666], [3.221, 5.718, 20.849], [0.495, 2.214, 20.649], [8.151, 0.465, 22.658], [4.336, 0.467, 21.142], [9.834, 0.455, 19.004], [8.49, 7.488, 17.247], [0.737, 9.262, 18.454], [5.909, 9.21, 18.511], [4.336, 3.968, 21.139], [1.872, 4.16, 18.189], [3.195, 3.834, 16.68], [4.218, 5.703, 16.99], [0.497, 9.211, 20.649], [8.468, 2.215, 20.842], [1.749, 2.216, 22.235], [2.894, 7.466, 22.664], [0.586, 5.746, 18.577], [8.414, 7.429, 15.282], [7.918, 1.471, 11.912], [6.775, 9.249, 14.649], [0.411, 8.097, 14.76], [9.533, 7.604, 11.831], [3.648, 6.2, 13.931], [7.342, 9.286, 16.998], [7.192, 2.569, 13.281], [3.552, 8.91, 13.921], [5.038, 7.368, 13.256], [3.822, 1.745, 13.885], [2.793, 7.466, 15.037], [8.858, 5.628, 14.614]]}, "structure_after_r2SCAN": {"cell_angstrom": [10.5, 10.5, 28.0], "elements": "O O Si O O O O O O O Si O O O Si Si O O Si Si O O Si Si O O Si O Si Si O Si Si Si Si Si O Si Si O Si O Si O O O O O Si O O O O O O Si O O O O O O O Si O O Si O O O O O O Hf Hf Hf O O O Hf O O O O O Hf O O O Hf Hf Hf O O O Hf O O O O O Hf O O O O O O O Hf O O O O Hf O Hf O O Hf Hf O O O Hf O O O O O Hf O Hf Hf Hf Hf O Hf O O O Hf O Hf O Li Sr Sr Li Li O O Li O Li O Li", "tags": "1010001011010010111101101000001110001111111110101111000010000010000101112211222121112211111212222121121221212212111112122111222222211112111222211111111111111", "positions_angstrom": [[8.274, 8.825, 10.155], [10.096, 2.97, 6.258], [1.234, 9.759, 11.489], [10.276, 7.886, 8.381], [8.275, 9.634, 7.738], [0.673, 5.413, 7.5], [0.258, 4.547, 10.857], [6.567, 9.819, 5.593], [1.608, 6.245, 9.843], [0.914, 0.761, 12.108], [7.968, 6.648, 6.607], [6.568, 5.154, 13.036], [10.433, 0.871, 7.803], [6.603, 4.826, 8.599], [6.083, 6.589, 12.373], [10.237, 1.318, 6.248], [4.176, 2.359, 16.586], [7.456, 1.031, 15.22], [8.032, 2.222, 14.303], [1.816, 4.98, 10.859], [8.426, 7.992, 5.751], [3.836, 0.918, 10.683], [5.897, 3.657, 12.676], [3.906, 7.888, 8.157], [5.899, 6.178, 10.774], [9.047, 0.356, 5.624], [1.273, 0.52, 8.634], [5.052, 3.951, 6.778], [8.095, 9.594, 6.125], [8.754, 8.41, 8.69], [8.24, 3.698, 14.94], [4.12, 9.774, 10.779], [3.231, 2.272, 9.95], [2.573, 0.771, 6.094], [4.541, 2.48, 7.228], [5.128, 10.182, 6.258], [2.863, 9.423, 11.8], [-0.039, 2.006, 12.486], [7.293, 9.078, 11.449], [7.35, 7.644, 12.256], [6.633, 4.842, 10.212], [5.672, 9.489, 11.195], [1.089, 4.778, 13.594], [2.864, 3.761, 10.551], [2.093, 5.443, 12.397], [2.347, 10.496, 7.529], [9.395, 1.635, 13.619], [4.578, 6.407, 8.008], [9.495, 3.79, 10.27], [9.504, 2.385, 11.131], [8.23, 4.742, 10.589], [5.953, 3.589, 10.998], [7.896, 7.128, 8.176], [5.435, 1.147, 6.94], [3.135, 2.264, 6.432], [9.962, 4.317, 7.22], [7.805, 10.215, 12.397], [4.354, 2.448, 8.835], [2.32, 7.533, 7.918], [6.473, 6.124, 6.25], [8.878, 5.3, 6.497], [1.109, 0.936, 5.413], [3.938, 8.753, 9.532], [0.96, 6.769, 8.394], [9.624, 3.639, 8.667], [4.681, 8.892, 7.143], [5.628, 5.337, 7.401], [1.793, 1.895, 9.301], [3.78, 10.468, 5.334], [0.383, 8.613, 12.173], [0.837, 3.24, 13.029], [1.07, 9.956, 9.846], [5.258, 5.787, 20.38], [6.513, 2.285, 21.961], [8.299, 4.028, 16.926], [5.268, 2.163, 18.287], [7.981, 5.79, 20.567], [5.259, 2.286, 20.379], [5.221, 0.537, 22.336], [2.876, 7.735, 16.634], [5.219, 7.542, 22.336], [1.366, 0.536, 18.413], [-0.182, 5.756, 13.624], [9.479, 5.811, 16.701], [-0.034, 4.038, 22.328], [9.097, 7.538, 20.854], [1.651, 2.236, 16.561], [9.357, 7.526, 18.733], [6.868, 5.464, 17.17], [2.836, 0.539, 16.607], [8.033, 0.576, 17.174], [6.515, 9.284, 21.961], [6.55, 0.496, 18.552], [2.733, 2.288, 20.576], [5.261, 9.283, 20.378], [9.095, 4.038, 20.853], [-0.033, 0.537, 22.329], [4.016, 7.591, 18.698], [7.983, 9.287, 20.568], [4.32, 4.029, 18.677], [6.977, 2.654, 17.463], [3.845, 7.54, 20.866], [9.376, 9.311, 16.762], [7.662, 7.536, 22.384], [2.407, 4.038, 22.388], [1.325, 7.368, 17.947], [5.219, 4.04, 22.336], [1.97, 4.616, 14.94], [7.66, 4.038, 22.38], [1.258, 9.287, 21.961], [9.38, 4.044, 18.721], [-0.035, 7.538, 22.329], [1.559, 9.399, 16.554], [9.436, 2.182, 16.804], [5.21, 5.918, 18.25], [3.147, 0.38, 14.702], [0.341, 2.247, 18.187], [0.009, 5.782, 20.372], [6.504, 7.538, 18.449], [1.259, 5.786, 21.96], [6.514, 5.788, 21.961], [4.236, 9.223, 16.59], [4.036, 0.505, 18.595], [4.498, 3.386, 13.297], [9.096, 0.539, 20.855], [2.731, 9.29, 20.576], [2.406, 0.538, 22.391], [2.731, 5.789, 20.574], [0.006, 2.286, 20.374], [7.662, 0.536, 22.383], [3.847, 0.539, 20.867], [9.372, 0.512, 18.751], [8.02, 7.502, 17.027], [0.272, 9.327, 18.2], [5.442, 9.28, 18.244], [3.847, 4.04, 20.864], [1.437, 4.246, 18.054], [2.84, 3.922, 16.622], [3.819, 5.822, 16.725], [0.008, 9.283, 20.374], [7.979, 2.287, 20.567], [1.26, 2.287, 21.96], [2.405, 7.538, 22.389], [0.137, 5.812, 18.318], [8.012, 7.447, 15.066], [7.802, 1.398, 11.715], [6.419, 9.24, 14.412], [-0.026, 8.247, 14.643], [10.124, 6.789, 12.043], [3.378, 6.412, 13.671], [6.902, 9.315, 16.767], [7.027, 2.507, 13.03], [2.994, 9.219, 13.853], [4.927, 7.309, 13.167], [3.574, 1.945, 13.864], [2.399, 7.594, 14.768], [8.426, 5.639, 14.296]]}, "run_times": ["melt and quench of 2 cells with the learned potential PET-MAD, 64 runs (157 atoms): 3,216 to 5,076 s each on 4 vCPUs (AMD EPYC).", "r²SCAN relaxation, 128 runs (157 atoms): 80 to 782 s each on 16 vCPUs (AMD EPYC, Intel Xeon).", "HSE06 single point, 4 runs (157 atoms): 375 to 654 s each on 16 vCPUs (AMD EPYC)."]}